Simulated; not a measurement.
{"formula": "Cs2Mo2O5(HAsO4)2·H2O", "space_group": "P-1", "property": "orbital make-up of the electronic states", "method": {"name": "r²SCAN, with Löwdin's projections of the states", "program": "our DFT code", "known_error": "In our tests on 61 crystals, our DFT code and VASP agreed within 0.05 eV on a centre and 1 point on a share nine times in ten, but another choice of orbitals often changes a share by 10 to 60% of itself, and typically moves a centre by 0.1 eV, or by 0.3 for an early metal's d and 0.7 for a metal's p."}, "notes": ["Our DFT code projects the states on free atoms' orbitals, made orthogonal by Löwdin's method, and our own script averages over energy, so counts and shares are approximate.", "A shell's centre is the mean energy of the middle 80% of its filled states, over all its element's atoms, and its marks are the means around their 10% and 90% points. Its count includes its share of the bonds, so a formally empty shell has one too.", "What a shell has below the lowest energy that is counted, as in the 2s bands of N, O and F, is left out, so its count can be short.", "Energies are from the valence-band top, and states are counted down to −12 eV, or −17 for Cs 5p and As 4s. A shell may have gaps between its marks, so its centre is a mean and needn't be a level. Weight in a distant band can pull a mark far out, and the centre too.", "The shares of the highest filled and the lowest empty state are means over any states that are degenerate with them. Those within 0.3 eV can differ, since a flatter band nearby can outweigh that state.", "The rest of the states lies in shells that aren't named, such as most elements' outer s, or in no orbital, as between the atoms. Most metals' empty p shells aren't projected on, so their neighbours' counts and shares take in part of that weight.", "The empty d shell of Cs isn't projected on, so the other atoms' shares take in part of that weight.", "These states are calculated without spin–orbit coupling, which would split Cs 5p.", "The remaining notes are on the crystal's structure and ground state.", "In a wide-gap oxide of Ti, V, Nb, Ta, Mo or W, the gap in r²SCAN is typically 0 to 15% below the measured edge of absorption, by our tests."], "values": {"filled_shells": {"Cs 5p": {"electrons_per_atom": 6.0, "centre_eV": -5.17, "lower_mark_eV": -5.5, "upper_mark_eV": -4.1}, "Mo 4d": {"electrons_per_atom": 3.4, "centre_eV": -3.4, "lower_mark_eV": -5.2, "upper_mark_eV": -2.1}, "H 1s": {"electrons_per_atom": 0.3, "centre_eV": -5.86, "lower_mark_eV": -8.1, "upper_mark_eV": -3.0}, "As 4s": {"electrons_per_atom": 0.5, "centre_eV": -8.44, "lower_mark_eV": -8.9, "upper_mark_eV": -5.7}, "As 4p": {"electrons_per_atom": 1.2, "centre_eV": -4.46, "lower_mark_eV": -6.3, "upper_mark_eV": -2.1}, "O 2p": {"electrons_per_atom": 4.9, "centre_eV": -2.0, "lower_mark_eV": -5.4, "upper_mark_eV": -0.2}}, "shares_within_0.3_eV_of_the_valence_band_top_percent": {"O 2p": 97, "the rest": 2}, "shares_within_0.3_eV_of_the_conduction_band_bottom_percent": {"Mo 4d": 61, "O 2p": 33, "As 4p": 1, "the rest": 4}, "shares_of_the_highest_filled_state_percent": {"O 2p": 97, "the rest": 2}, "shares_of_the_lowest_empty_state_percent": {"Mo 4d": 62, "O 2p": 33, "As 4p": 1, "the rest": 5}}, "structure": {"cell": {"a": 7.821, "b": 9.971, "c": 11.045, "alpha": 64.28, "beta": 70.17, "gamma": 73.46}, "sites": [["Cs", "2i", 0.1759, 0.1947, 0.3319], ["Cs", "2i", 0.3005, 0.8202, 0.051], ["Mo", "2i", 0.3687, 0.1891, 0.6919], ["Mo", "2i", 0.3747, 0.7402, 0.6336], ["H", "2i", 0.0117, 0.6274, 0.3889], ["H", "2i", 0.0161, 0.1949, 0.0682], ["H", "2i", 0.0329, 0.9577, 0.8165], ["H", "2i", 0.1787, 0.498, 0.0318], ["As", "2i", 0.1933, 0.4226, 0.8653], ["As", "2i", 0.2968, 0.5421, 0.4433], ["O", "2i", 0.0176, 0.6188, 0.0778], ["O", "2i", 0.0673, 0.0999, 0.1318], ["O", "2i", 0.1145, 0.6717, 0.3822], ["O", "2i", 0.1727, 0.1108, 0.7763], ["O", "2i", 0.1937, 0.5982, 0.74], ["O", "2i", 0.2031, 0.4113, 0.595], ["O", "2i", 0.2066, 0.883, 0.5715], ["O", "2i", 0.2697, 0.4212, 0.9951], ["O", "2i", 0.3565, 0.2898, 0.8176], ["O", "2i", 0.4033, 0.773, 0.7641], ["O", "2i", 0.4088, 0.6539, 0.4585], ["O", "2i", 0.4218, 0.1794, 0.5156], ["O", "2i", 0.4201, 0.4664, 0.3243], ["O", "2i", 0.4628, 0.9481, 0.24]], "relaxed_in": "r²SCAN", "starting_structure": "a calculated one from the Materials Project"}, "ground_state": {"method": "r²SCAN", "program": "our DFT code", "energy_above_hull_meV_per_atom": 0, "magnetic_order": "none"}, "notes_on_the_results": {"notes": ["The highest energy at which Cs 5p holds most of the states is −5.01 eV, with no empty range between that and the next filled states."]}, "run_times": {"this_property": ["Our DFT code, r²SCAN single point with density of states (48 atoms, 36 k-points, 336-point k-mesh for the density of states): 3.0 min on 16 vCPUs (AMD EPYC)."]}}